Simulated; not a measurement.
{"formula": "AlN", "space_group": "P6_3mc", "property": "point defect", "of": {"defect": "O on N's site"}, "method": {"name": "r²SCAN supercell at one k-point, searched from several starting structures in PBEsol, corrected for its size, and set against HSE06's band edges, with the energies of the states that are stable or nearly so from a larger supercell of 156 atoms", "program": "VASP 6.6.1, with our DFT code for the band edges and the permittivity, and pydefect 0.10.1 for the correction", "known_error": "Twenty donors' levels were 0.15 eV from measured ones on average, but the seven deeper than 0.1 eV were 0.4 off and the worst 1.4; formation energies were 0.5 eV off for Schottky and Frenkel pairs, nearly all in halides, and a like calculation of neutral oxygen vacancies was 0.8 eV off; those tests had no larger supercell."}, "notes": ["Charges from +1 to −3 were calculated, in a supercell of 64 atoms whose images lie 9.6 Å apart. There, at one mean-value k-point, away from Γ, VASP relaxed 22 defect structures with PBEsol, and then, with r²SCAN, the best at each charge that the defect held. A relaxation stops, often at its first step in the second functional, once it is predicted to gain under 4 meV more in the first or 8 meV in the second, and that gain is counted. One that runs out of steps may have up to 50 meV left. The size correction (after Kumagai and Oba) uses a static permittivity of 7.7 to 9.1 by axis.", "The remaining notes are on the crystal's structure and ground state.", "The gap in r²SCAN is typically 20 to 30% too narrow, by our tests."], "caution": "Some of these results are doubtful; see the notes after them.", "values": {"host_band_gap_eV": 5.6, "stable_charges": [1, -1], "further_charges_may_be_stable": true, "transition_levels": [{"charges": "+1/-1", "above_valence_band_eV": 5.28, "below_conduction_band_eV": 0.32}], "formation_energy_with_fermi_level_at_valence_band_top_eV": {"+1": -2.86, "-1": 7.71, "-2": 13.71}, "formation_energy_with_fermi_level_in_mid_gap_eV": -0.06, "growth_for_these_energies": {"favours_the_defect": "most", "chemical_potentials_from_elements_at_0_K_eV": {"O": -5.51, "N": -3.26}, "in_equilibrium_with": ["elemental Al", "solid Al₂O₃ from the Materials Project"]}}, "structure": {"cell": {"a": 3.107, "c": 4.979}, "sites": [["Al", "2b", "1/3", "2/3", 0], ["N", "2b", "1/3", "2/3", 0.3816]], "relaxed_in": "r²SCAN", "starting_structure": "a measured one from the Crystallography Open Database"}, "ground_state": {"method": "r²SCAN", "program": "our DFT code", "energy_above_hull_meV_per_atom": 0, "magnetic_order": "none"}, "notes_on_the_results": {"notes": ["Aligned by the mean electrostatic potential, HSE06's valence-band top lies 0.67 eV below r²SCAN's, and its conduction-band bottom 0.02 eV above r²SCAN's, whose gap is 4.91 eV with the supercell's settings. Unless it is said below, a deep level stays put while those edges move, so its depth changes by that edge's shift.", "With r²SCAN, VASP also relaxed the states that are stable or nearly so in a larger supercell, of 156 atoms whose images lie 12.3 Å apart, and corrected them likewise. That changed their energies by +0.01 eV at +1 and +0.05 eV at −1. The results include those changes, while the structures and any other state's energy are the first cell's. Counting from the valence-band top, the first cell alone gave (+1/−1) unsettled at 5.26 eV.", "The level (+1/−1) is where those two charges cross, but the charge 0 may be stable between them, since the search for a trapped electron found only one that has at most a quarter of its orbital on any one atom, and whose depth this method can't give. Such a carrier can still be a small polaron that one atom shares with its neighbours. By r²SCAN or r²SCAN+rVV10, with the self-interaction taken out, most that we examined had over two thirds of their orbital on seven atoms. The charge of −1 may not be stable at all, since the state at a charge of 0 may lie lower.", "At a charge of +1, it has 4 Al at 1.95 Å, where N had 4 Al at 1.89 Å. At a charge of −1, it has 3 Al at 1.75 to 1.84 Å, where N had 4 Al at 1.89 Å, and lies 0.9 Å off the site.", "These further numbers aren't settled. A state at a charge of 0 isn't counted, since a carrier might trap itself more deeply. If it is counted, then by r²SCAN's own states, at +1, 0, −1, −2 and −3, the metastable (+1/0) lies 0.23 eV below the conduction-band bottom. At a charge of 0 the search for a trapped electron found one that is bound by 0.65 eV, but only 18% of it lies on its leading atom. The distortion that traps the electron costs 1.83 eV, so that its light would peak at 3.12 eV.", "With the Fermi level at the valence-band top, the formation energy is 20.42 eV at a charge of −3. By these runs that charge is never stable, and in a larger cell the defect may not keep it.", "N₂ and O₂ are taken as no richer than at 1000 K and 1 bar, and all else is at 0 K. With the Fermi level less than 2.86 eV above the valence-band top its energy is below zero, so it would form until it had pushed the Fermi level back.", "Only the nearest neighbours are listed, so longer bonds may be left out. HSE06 often makes so wide a gap too narrow, by a few tenths of an eV or, in the widest, by over 2 eV, so levels may lie further from one edge or both than is given, and one just inside the true gap may be missed. The edges' error also passes into the formation energies of charged states, and of those with a shallow or localised carrier.", "The remaining notes are on the crystal's structure and ground state.", "Only estimates put some other structures of this formula higher, so one may still be lower. They rest partly on a stored DFT result in our DFT code's r²SCAN, and partly on structures that a learned potential relaxed, and DFT didn't."]}, "run_times": {"this_property": ["Our DFT code, r²SCAN single point (4 atoms, 320 k-points): 4 s on 4 vCPUs (AMD EPYC).", "Our DFT code, HSE06 single point (4 atoms, 144 k-points): 3 s on 16 vCPUs (AMD EPYC).", "Our DFT code, r²SCAN single point with band energies (4 atoms, 600 k-points, bands at 4 k-points): 4 s on 4 vCPUs (AMD EPYC).", "Our DFT code, r²SCAN DFPT Γ-point phonons, permittivity and Born charges with their ground state (4 atoms, 320 k-points, 320-point k-mesh for the density and further k-points of its own for the field's response): 8 s on 4 vCPUs (Intel Xeon).", "pydefect, finite-size charge corrections, 29 runs: 2 s each on 4 vCPUs (Intel Xeon), summing to 58 s.", "Its runs, timed or not, include those on the perfect crystal, and any on an element, but not those behind its hull of competing phases."]}}